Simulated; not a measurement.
{"formula": "Zn3In2Te6", "space_group": "R3", "property": "relaxed structure and formation energy", "method": {"name": "r²SCAN+rVV10", "program": "dft", "known_error": "On compounds with a large volume per atom in our tests, it missed measured formation enthalpies by 0.06 eV per atom and volumes by 1.7% on average. Its competing phases and elements may have used any of our builds. Put on one zero, their energies agreed within 0.13 meV per atom in nine of ten, but about one magnetic run in fifty ended in another state."}, "notes": ["A learned potential took the relaxation's first steps, and DFT finished it. No distortion of lower symmetry was looked for, except any that an order of spins or orbitals brings, so the crystal may be unstable against one.", "The values with spin–orbit coupling rest on a further run, with no atom moved. All the others leave it out.", "The hull is built from a list of measured and predicted phases of these elements, in the same method. Most of those were relaxed by a learned potential and then loosely by DFT, which in a few left the potential's cell as it was.", "A label such as In1 counts that element's sites, in the structure's order.", "The formation energy is relative to hcp Zn, fcc In and trigonal Te.", "Our list of phases has no other structure of this formula, so none was compared.", "The gap in r²SCAN+rVV10 is typically 20 to 30% too narrow, by our tests.", "With spin–orbit coupling a gap in r²SCAN+rVV10 is usually too narrow, so it needn't be nearer the real one than the gap without."], "values": {"formation_energy_eV_per_atom": -0.476, "energy_above_hull_meV_per_atom": 19, "cohesive_energy_eV_per_atom": 2.78, "band_gap_eV": 1.21, "gap_is_direct": true, "least_direct_gap_eV": 1.21, "density_g_per_cm3": 5.71, "volume_Å3_per_atom": 31.52, "magnetic_order": "none", "formation_energy_with_spin_orbit_eV_per_atom": -0.469, "band_gap_with_spin_orbit_eV": 0.94, "least_direct_gap_with_spin_orbit_eV": 0.94, "dimensions_of_bonding": 3, "is_polar": true, "nearest_neighbours_Å": {"Zn–Te": 2.58, "In–Te": 2.79}, "neighbours": {"Zn": "4 Te at 2.58 to 2.72 Å [ZnTe₄ tetrahedron, angles 100 to 121°]", "In1 and In2": "4 Te at 2.79 to 2.84 Å [InTe₄ tetrahedron]", "Te1": "3 Zn at 2.68 Å and 1 In at 2.84 Å", "Te2": "3 Zn at 2.72 Å and 1 In at 2.81 Å", "Te3": "3 Zn at 2.58 Å", "Te4": "1 Zn at 2.65 Å and 2 In at 2.79 Å"}, "lowest_mixture_of_other_formulas": [{"formula": "ZnIn2Te4", "space_group": "I-4", "share_of_atoms": 0.636, "formation_energy_eV_per_atom": -0.473, "structure_is_from": "the Materials Project"}, {"formula": "ZnTe", "space_group": "F-43m", "share_of_atoms": 0.364, "formation_energy_eV_per_atom": -0.534, "structure_is_from": "the Materials Project"}], "energy_above_that_mixture_meV_per_atom": 19}, "structure": {"cell": {"a": 7.488, "c": 21.419}, "sites": [["Zn", "9b", 0.0026, 0.3141, 0], ["In", "3a", 0, 0, 0.1635], ["In", "3a", 0, 0, 0.4965], ["Te", "3a", 0, 0, 0.2959], ["Te", "3a", 0, 0, 0.6279], ["Te", "3a", 0, 0, 0.949], ["Te", "9b", 0.0006, 0.296, 0.7892]], "relaxed_in": "r²SCAN+rVV10", "before_relaxation": {"source": "a calculated one, made by putting other elements into a structure from the Materials Project or the Crystallography Open Database and relaxing it with the learned potential PET-OMat", "space_group": "R3", "cell": {"a": 7.642, "c": 21.763}, "sites": [["Zn", "9b", 0.0027, 0.3134, 0], ["In", "3a", 0, 0, 0.1635], ["In", "3a", 0, 0, 0.4966], ["Te", "3a", 0, 0, 0.2957], ["Te", "3a", 0, 0, 0.6282], ["Te", "3a", 0, 0, 0.9496], ["Te", "9b", 0.0005, 0.2988, 0.7891]]}}, "notes_on_the_results": {"notes": ["Through its 4 Te, Zn shares corners with 6 Zn (Zn–Te–Zn 103 to 111°) and 4 In. Through its 4 Te, each In shares corners with 6 Zn and 3 In (In–Te–In 102°).", "No moments survive from a start with parallel spins.", "The band gap is direct, at Γ."]}, "run_times": {"relaxation_and_ground_state": ["r²SCAN+rVV10 single point, 3 runs (11 atoms): from 10 s (25 k-points) to 25 s (5×5×5 k-mesh) on 4 vCPUs (AMD EPYC), summing to 51 s.", "r²SCAN+rVV10 relaxation (11 atoms, 3×3×3 k-mesh, 5 steps): 18 s on 4 vCPUs (AMD EPYC).", "r²SCAN+rVV10 single point with band energies (11 atoms, 3×3×3 k-mesh, bands at 50 k-points): 11 s on 16 vCPUs (AMD EPYC).", "r²SCAN+rVV10 single point with band energies (11 atoms, 3×3×3 k-mesh, bands at 3 k-points): 11 s on 4 vCPUs (AMD EPYC).", "r²SCAN+rVV10+SOC single point with band energies, 2 runs (11 atoms, 25 k-points): 16 s (bands at 8 k-points) and 21 s (with a search for the band edges over many further k-points) on 16 vCPUs (AMD EPYC).", "Together these used 18 vCPU-minutes."]}}